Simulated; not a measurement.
{"fragment": "AlH", "formula": "AlH", "face": "η₂-CuAl(001)", "about": "Part of a network of reactions for the thermal atomic layer deposition of CuAl on itself. The slab was cut from the crystal at rev-vdW-DF2's lattice (a = 12.064, b = 4.085, c = 6.914 Å), and is 11.3 Å thick, with its lowest 70% of atoms held and Al and Cu outermost. That cell is monoclinic, with β = 124.9°. In rev-vdW-DF2 it had the lowest surface energy of 43 endings of 6 low-index faces that aren't polar, each in its smallest cell, at chemical potentials midway between those of the film's equilibria with its two neighbouring solids. In rev-vdW-DF2's tests of this slab with Cl, CO and an adatom, a finer k-mesh than the energies' moved an energy of adsorption by up to 0.02 eV (1.6%), a wider cell (where the site was the same) by 0.01 eV (1.1%), and more held layers by 0.05 eV (3.6%), where the percentages are of those energies' mean size. The film is taken to be this form of the crystal, though it may grow in another, or be amorphous.", "method": "Plane-wave PAW DFT. rev-vdW-DF2 made the structures and vibrations, from starts that learned potentials proposed, and r²SCAN+rVV10, optB88-vdW and RPBE are single points on those structures. optB88-vdW is close kin to rev-vdW-DF2, so their agreement shows little, and RPBE has no dispersion, so it binds large fragments too weakly. A star marks what is adsorbed. Each fragment is alone in its cell on a clean face, where a film that grows is crowded and rough. Energies are electronic, with no zero-point energy unless they say so. The slab is Al60Cu55, with its lowest 80 atoms held, in a cell of 1.23 nm² by 27.5 Å, with a dipole correction. Its k-mesh is 2×2 shifted for structures and 3×3 shifted for energies, which are extrapolated from a Gaussian smearing of 0.2 eV. Each energy had a search for lower electronic states. rev-vdW-DF2's also tested for a magnet, and the other methods have spin only where it found one. Free molecules and solids were relaxed in rev-vdW-DF2 too, in cells and meshes of their own, and each method has one cutoff for them and the slab. Atoms count as bonded within 1.22 times the sum of their covalent radii plus 0.1 Å, and hollows of different stacking aren't told apart. Wavenumbers are with the slab held still, so by the reduced mass the stretch of a bond to one of its atoms is too low, by up to about half where that atom is much the lighter.", "search": "The learned potential PET-MAD relaxed 32 starts, which were made by docking it at random sites. It then tried 16 changes to the lowest. Another learned potential relaxed 48 more starts. DFT relaxed 3 of the proposed structures.", "known_errors": ["Against 9 binding energies of H, O and small molecules on Ru, Rh and Ir, derived from measurements, the mean absolute error was 0.33 eV (29% of the mean size) in rev-vdW-DF2, 0.49 (43%) in r²SCAN+rVV10, 0.33 (29%) in optB88-vdW and 0.29 (25%) in RPBE. In rev-vdW-DF2, all of them were too strong. RPBE's error is mostly that of NH₃ and two alkanes, which it binds too weakly or not at all. In rev-vdW-DF2, 7 differences between them of over 0.2 eV (0.61 on average) were 25% off, and 100% had the right sign. So rev-vdW-DF2 missed our pass mark (0.2 eV and 25%, with differences under 50% off and 85% right in sign). Trends between faces are barely tested. No measured case had a halogen, a precursor or a large ligand, or was on Mo or a compound.", "In all 26 whole reactions that were checked against tabulated enthalpies (of metal halides, carbonyls and RuO₄), all four methods put the way from the gaseous precursor to the film too far uphill, by a mean 1.6 to 1.9 eV a molecule (47% to 57% of the mean size). Their spread doesn't show this error, and how it's shared among the steps is unknown.", "A random 75 early fragments were searched again, about three times as hard and from another seed. In rev-vdW-DF2 that found a state over 0.1 eV lower (3% of a mean formation energy) in 6 of them, by at most 0.8 eV. The larger ones among them had had about 50 to 65 starts on PET-MAD, where later ones have 112."], "formation_energy_eV": {"reaction": "Al(solid) + 0.5 H2(g) → AlH*", "rev-vdW-DF2": -0.24, "r²SCAN+rVV10": -0.11, "optB88-vdW": -0.37, "RPBE": -0.04, "range": "0.33 eV, 174% of their mean size (0.26 eV without RPBE)", "signs": "agree"}, "in_rev-vdW-DF2": {"bonded": "Al to 3 Al and 2 Cu; H to 1 Al", "bonds_to_the_slab_Å": {"Al1–Al(s)": [2.6, 2.67, 2.72], "Al1–Cu(s)": [2.73, 2.79], "H2–Al(s)": [1.76]}, "own_bonds_Å": {"Al1–H2": 1.76}, "bader_charge_e": -0.29, "bader_charges_e": {"Al1": 0.55, "H2": -0.84}, "work_function_eV": {"clean": 4.09, "with_it": 4.26}, "d_band_centre_of_the_bonded_atoms_when_clean_eV": -3.68, "largest_move_of_a_slab_atom_Å": 0.27, "wavenumbers_cm-1": "173 194 209 534 1140 1207", "poses_and_their_eV_above_it_on_the_structures_mesh": [["Al to 3 Al and 2 Cu; H to 1 Al", 0.0], ["Al to 3 Al and 2 Cu; H to 1 Al", 0.12], ["Al to 3 Al and 1 Cu", 0.31]], "structure_Å": "Al1 0.00 0.00 1.49; H2 1.63 -0.62 1.68; Cu(s) 0.11 0.04 -1.29; Al(s) -1.29 1.80 0.00; Al(s) 2.28 -0.36 0.06; Cu(s) 1.18 1.95 -0.01; Al(s) -1.13 -1.98 0.23"}, "run_times": ["a search for a fragment's poses with the learned potential PET-MAD (117 atoms): 165 s on 16 vCPUs (AMD EPYC).", "relaxations with a learned potential, and not DFT (117 atoms): 10 s on one shared H100.", "rev-vdW-DF2 relaxation of a slab, 4 runs (115 to 117 atoms): 88 to 208 s each on 16 vCPUs (AMD EPYC, Intel Xeon).", "rev-vdW-DF2 single point on a slab, with a search for lower electronic states, 3 runs (115 to 117 atoms): 61 to 717 s each on 16 vCPUs (Intel Xeon).", "r²SCAN+rVV10 single point on a slab, with a search for lower electronic states, 2 runs (115 to 117 atoms): 171 to 399 s each on 16 vCPUs (AMD EPYC, Intel Xeon).", "optB88-vdW single point on a slab, with a search for lower electronic states, 2 runs (115 to 117 atoms): 83 to 266 s each on 16 vCPUs (Intel Xeon).", "RPBE single point on a slab, with a search for lower electronic states, 2 runs (115 to 117 atoms): 43 s each on 16 vCPUs (AMD EPYC).", "rev-vdW-DF2 force constants of an adsorbate by finite differences in the DFT code (117 atoms): 253 s on 16 vCPUs (AMD EPYC)."]}